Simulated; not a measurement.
{"formula": "Ag2SnTe3", "space_group": "Imm2", "property": "electric field gradients and quadrupole couplings", "method": {"name": "r²SCAN+rVV10", "program": "dft", "known_error": "In our tests on 74 crystals, 83 quadrupole couplings of various elements lay typically 10% from the measured ones, and within 25% four times in five, though small ones can be far off."}, "notes": ["The gradients are for atoms at rest. Vzz is the tensor's principal value of largest size. A site's number counts its element's sites in the structure's order.", "Spin–orbit coupling is left out, which can move the gradients at and beside Sn and Te. In our tests it moved some heavy elements' by next to nothing, and Bi's in Bi₂Se₃ by over half.", "The remaining notes are on the crystal's structure and ground state.", "r²SCAN+rVV10 puts Cu's and Ag's filled d levels too high, so such a compound's gap is typically 0.6 to 1.1 eV too narrow, and can close."], "caution": "Some of these results are doubtful; see the notes after them.", "values": {"sites": {"Ag": {"Vzz_1e21_V_per_m2": 2.82, "asymmetry": 0.38, "Vzz_axis": "at 81° to its shortest bond (to Te)"}, "Sn": {"Vzz_1e21_V_per_m2": -10.2, "asymmetry": 0.59}, "Te1": {"Vzz_1e21_V_per_m2": -41.7, "asymmetry": 0.65}, "Te2": {"Vzz_1e21_V_per_m2": 45.9, "asymmetry": 0.08}}}, "structure": {"cell": {"a": 4.559, "b": 13.509, "c": 6.414}, "sites": [["Ag", "4d", 0, 0.3336, 0], ["Sn", "2a", 0, 0, 0.0315], ["Te", "2b", 0, 0.5, 0.2583], ["Te", "4d", 0, 0.1709, 0.2625]], "relaxed_in": "r²SCAN+rVV10", "starting_structure": "a calculated one, made by putting other elements into a structure from the Materials Project or the Crystallography Open Database and relaxing it with the learned potential PET-OMat"}, "ground_state": {"method": "r²SCAN+rVV10", "program": "dft", "energy_above_hull_meV_per_atom": 41, "magnetic_order": "none"}, "notes_on_the_results": {"notes": ["By Löwdin's projections, Ag's d orbitals hold 9.88 electrons, and dxy + dx²−y² − (dxz + dyz)/2 − dz² is 0.00, with z along the axis of Vzz. These counts move charge from anions to cations, so they compare only between sites with like neighbours, and to about 0.03 electron. A positive imbalance makes Vzz more positive, but uneven p orbitals, which aren't counted, often outweigh it.", "At Sn, Te1 and Te2, a coarser mesh of k-points may change the gradient by up to a quarter, or by 0.04 × 10²¹ V/m² where it is small."]}, "run_times": {"this_property": ["r²SCAN+rVV10 single point with electric field gradients, 2 runs (6 atoms): 26 s (960 k-points) and 27 s (1,944 k-points) on 16 vCPUs.", "r²SCAN+rVV10 single point (6 atoms, 480 k-points): 43 s on 4 vCPUs (AMD EPYC).", "Together these used 17 vCPU-minutes."]}}